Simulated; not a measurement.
{"formula": "Li2LaYSe4", "space_group": "P2/m", "property": "spin–orbit splittings at the band edges", "method": {"name": "r²SCAN with spin–orbit coupling", "program": "dft", "known_error": "In our tests on 11 semiconductors with no atom heavier than tellurium, r²SCAN's split-off energies were typically 5% under the measured ones (in Carrier and Wei, arXiv:cond-mat/0403409), while its gaps are usually too narrow, and its spin splittings have had only one test against measurement (Sakano et al., arXiv:1205.3005)."}, "notes": ["The bands, and so the gap, were made self-consistent with spin–orbit coupling, with no atom moved.", "The crystal has an inversion, which with time reversal keeps every level twofold, so no band's spins are split.", "Coordinates of k are in the reciprocal axes of the conventional cell.", "The remaining notes are on the crystal's structure and ground state.", "The gap in r²SCAN is typically 20 to 30% too narrow, by our tests."], "values": {"r²SCAN_gap_without_the_coupling_eV": 2.04, "r²SCAN_gap_with_the_coupling_eV": 1.96, "valence_top_at": "Γ", "conduction_bottom_at": "zone-boundary point k = (0.5, 0.5, −0.5)", "valence_split_off_energy_eV": 0.4, "valence_spin_splitting_meV": 0, "valence_spin_splitting_coefficient_α_eV_Å": 0, "conduction_spin_splitting_meV": 0, "conduction_spin_splitting_coefficient_α_eV_Å": 0}, "structure": {"cell": {"a": 6.945, "b": 4.18, "c": 7.254, "beta": 110.38}, "sites": [["Li", "1a", 0, 0, 0], ["Li", "1f", 0, 0.5, 0.5], ["La", "1e", 0.5, 0.5, 0], ["Y", "1g", 0.5, 0, 0.5], ["Se", "2m", 0.2423, 0, 0.7355], ["Se", "2n", 0.2468, 0.5, 0.2593]], "relaxed_in": "r²SCAN", "starting_structure": "a calculated one from the Alexandria database"}, "ground_state": {"method": "r²SCAN", "program": "dft", "energy_above_hull_meV_per_atom": 26, "magnetic_order": "none"}, "notes_on_the_results": {"notes": ["Without the coupling, the valence edge at Γ has three levels within 222 meV. With it, the second pair of levels there lies 156 meV lower than the first, and the third 508 meV lower. That fits one threefold level which the crystal field has split, with a split-off energy of 400 meV, though the levels' orbitals weren't examined.", "Without the coupling, the conduction edge isn't a threefold level that lies clear of the other bands, so it gets no split-off energy."]}, "run_times": {"this_property": ["r²SCAN+SOC single point with band energies (8 atoms, 48 k-points, with a search for the band edges over many further k-points): 6 s on 16 vCPUs (AMD EPYC)."]}}